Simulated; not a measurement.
{"formula": "RbLuO2", "space_group": "R-3m", "property": "Bader charges", "method": {"name": "r²SCAN, with Bader's analysis of the density", "program": "our DFT code", "known_error": "In our tests on over 100 crystals, our DFT code's and VASP's mean charges of an element differed by 0.01 e in the median, and by about 0.3 e at most, in perchlorates, where our DFT code's match a calculation with all the electrons."}, "notes": ["A Bader charge is not an oxidation state: in a salt it's usually smaller, and in an alloy it also counts how the atoms share the space.", "Our own script averages the atoms' charges, and gives any maximum of the density on a bond between two like atoms of a non-metal or metalloid to those atoms.", "The remaining notes are on the crystal's structure and ground state.", "The gap in r²SCAN is typically 20 to 30% too narrow, by our tests."], "values": {"mean_charges_e": {"Rb": 0.81, "Lu": 2.14, "O": -1.48}, "mean_basin_volumes_Å3": {"Rb": 22.0, "Lu": 12.2, "O": 15.3}}, "structure": {"cell": {"a": 3.4, "c": 19.464}, "sites": [["Rb", "3a", 0, 0, 0], ["Lu", "3b", 0, 0, 0.5], ["O", "6c", 0, 0, 0.2246]], "relaxed_in": "r²SCAN", "starting_structure": "a measured one from the Crystallography Open Database"}, "ground_state": {"method": "r²SCAN", "program": "our DFT code", "energy_above_hull_meV_per_atom": 0, "magnetic_order": "none"}, "run_times": {"this_property": ["Our DFT code, r²SCAN single point with Bader charges (4 atoms, 722 k-points): 6 s on 4 vCPUs (AMD EPYC)."]}}